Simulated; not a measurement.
{"reaction": "Sn(NMe2)4 → SnH(NMe2)3 + MeN=CH2", "what": "β-Hydride elimination from NMe2 in tetrakis(dimethylamido)tin (TDMASn), in the gas", "ligands": {"NMe2": "dimethylamido"}, "about": "Each species is calculated as one uncharged molecule in vacuum, in its lowest form found, whatever its form in a real solid, liquid or vapour. Molecules are chosen to fill series, and some have never been made.", "series": ["β-Hydride elimination from NMe2 in M(NMe2)4, in the gas", "β-Hydride elimination from X in Sn(NMe2)3X, in the gas", "β-Hydride elimination from X in SnX4, in the gas", "β-Hydride elimination from NMe2 in Sn(NMe2)3Z, in the gas", "β-Hydride elimination from NMe2 in Sn(NMe2)Z3, in the gas"], "method": {"program": "The DFT code, in Gaussian basis sets, with all electrons and scalar relativity (X2C).", "structures": "Shapes, conformers and spins were searched with the learned potential OrbMol-v2. The lowest few of each spin were then relaxed in PBE0-D3(BJ), which also gave the harmonic vibrations. That used x2c-TZVPPall on C and H, and the energies' basis on other atoms.", "energies": "Single points on those structures, each with a search for lower electronic states, in x2c-TZVPPall (quadruple zeta from K on) with added diffuse functions, and with no counterpoise correction. Open shells are unrestricted, and so is a singlet where that lowers it. Each species has the spin that is lowest in ωB97M-V, which is the main method. ωB97M(2) is a double hybrid.", "CCSD(T)": "On restricted Hartree–Fock orbitals, in x2c-TZVPPall, plus MP2's change on going to x2c-QZVPPall with added diffuse functions. Hf to Hg instead have cc-pwCVTZ-PP and cc-pwCVQZ-PP, with core potentials. The valence is correlated, with any shells just under it, and the rest is frozen. It isn't extrapolated to a complete basis.", "thermal_terms": "An ideal gas at 1 bar, of rigid rotors with PBE0-D3(BJ)'s unscaled harmonic vibrations. The entropy of modes under about 100 cm⁻¹ is damped by Grimme's formula. Only one conformer counts, so entropies and free energies of floppy molecules are rough. All the methods share these terms, and the spin–orbit shift.", "charges_and_bond_orders": "Intrinsic charges and spin populations come from the DFT code's own form of intrinsic atomic orbitals, and bond orders are Wiberg–Mayer indices in similar orbitals.", "spin_orbit_coupling": "Its shift is that of self-consistent two-component PBE0, in a triple-zeta basis with spin–orbit core potentials on heavy atoms. A light degenerate radical has its first-order lowering instead, and a free F, Cl or Br atom has its hydride's shift plus that lowering (an atom's from the DFT code's built-in PBE atom)."}, "check_against_measurements": "This kind of step is unchecked, as the check had no such case. On 16 measured enthalpies of reductive elimination (of H2, CH4, SiH4 or a halogen, mostly from groups 13 and 14), ωB97M-V is off by a mean of 11 kJ/mol (3.7%), and passes the marks that were set beforehand.", "check_of_the_search": "Of 139 random reactions that were searched again, with 2.5 times the effort and other random starts, 0 of 263 species and 2 of 32 saddles came out over 4 kJ/mol lower. The largest fall in a barrier was 41 kJ/mol (13%). The reaction enthalpies moved by a mean of 0.1 kJ/mol (0.04%). That leaves out 1 whose repeat hadn't ended.", "products_less_reactants": {"enthalpy_at_298_K_kJ_per_mol": {"ωB97M-V": 96.0, "PBE0-D3(BJ)": 102.9, "r²SCAN-D4": 96.9, "ωB97M(2)": 98.5, "CCSD(T)": 97.2}, "agreement": "The 5 values agree on its sign. They span 7 kJ/mol, or 7% of ωB97M-V's.", "its_parts_kJ_per_mol": {"ωB97M-V electronic energy": 114.1, "spin–orbit shift": -0.1, "PBE0-D3(BJ) zero-point energy": -18.3, "heating to 298 K": 0.3}, "PBE0-D3(BJ)_entropy_at_298_K_J_per_mol_K": 188, "ωB97M-V_Gibbs_energy_at_1_bar_kJ_per_mol": {"298 K": 40, "500 K": 0, "700 K": -39}, "D3(BJ)_dispersion's_part_of_PBE0's_value_kJ_per_mol": 19.7}, "barrier": {"path": "One step, in the reactant's spin, in which a hydrogen moves from the ligand's β carbon to the centre, through a four-membered ring. No other mechanism was searched, and one may be faster.", "search": "It's the lowest found in 40 tries with the learned potential OrbMol-v2, refined in PBE0-D3(BJ). It was followed downhill to both sides in PBE0-D3(BJ) too.", "check_against_measurements": "This reaction counts as unchecked, as the check had too few cases like it. A check on 9 measured activation energies (of β-hydride elimination from alkyls of B, Al and Ga, and of the decay of SiH4, Si2H6 and GeH4) missed its marks, as only 5 gave a saddle in PBE0. With ωB97M-V added for such saddles, 9 of the same cases give one, and ωB97M-V is off by a mean of 10 kJ/mol (6.3%), and most on Si2H6, whose saddle lies under its products. Its changes between like molecules are 83% off, and too few are clear for a verdict.", "from_the_separate_reactants_to_the_saddle_without_tunnelling": {"enthalpy_at_298_K_kJ_per_mol": {"ωB97M-V": 230.5, "PBE0-D3(BJ)": 222.5, "r²SCAN-D4": 204.6, "ωB97M(2)": 232.5, "CCSD(T)": 231.7}, "agreement": "The 5 values agree on its sign. They span 28 kJ/mol, or 12% of ωB97M-V's.", "its_parts_kJ_per_mol": {"ωB97M-V electronic energy": 248.8, "spin–orbit shift": 0.1, "PBE0-D3(BJ) zero-point energy": -16.9, "heating to 298 K": -1.5}, "PBE0-D3(BJ)_entropy_at_298_K_J_per_mol_K": 7, "ωB97M-V_Gibbs_energy_at_1_bar_kJ_per_mol": {"298 K": 228, "500 K": 226, "700 K": 223}, "D3(BJ)_dispersion's_part_of_PBE0's_value_kJ_per_mol": -2.8}, "saddle_in_PBE0-D3(BJ)": {"imaginary_wavenumber_cm⁻¹": 740, "breaking": [{"bond": "C–H", "length_Å": 1.804, "order": 0.26}, {"bond": "Sn–N", "length_Å": 2.267, "order": 0.37}], "forming": [{"bond": "Sn–H", "length_Å": 1.971, "order": 0.41}], "moving_hydrogen's_intrinsic_charge_e": -0.26, "centre's_intrinsic_charge_e": 1.4, "atoms_Å": "Sn 0.000 0.000 0.000; C 1.493 2.475 0.981; N 0.583 1.932 0.013; C 0.424 2.749 -1.161; H 1.575 1.808 1.842; H 1.145 3.453 1.344; H 2.505 2.624 0.572; H 1.378 2.926 -1.681; H -0.259 2.277 -1.868; H 0.007 3.733 -0.901; C -2.367 0.406 -1.889; N -1.075 -0.197 -1.723; C -0.390 -0.404 -2.972; H -2.851 0.551 -0.922; H -2.326 1.387 -2.394; H -3.020 -0.235 -2.499; H 0.591 -0.851 -2.807; H -0.242 0.530 -3.540; H -0.961 -1.083 -3.623; C 2.309 -1.812 0.593; N 1.198 -1.621 -0.305; C 0.580 -2.868 -0.682; H 2.767 -0.856 0.855; H 3.075 -2.428 0.106; H 2.030 -2.313 1.533; H 1.290 -3.482 -1.251; H -0.292 -2.687 -1.312; H 0.260 -3.472 0.185; C -2.395 -1.605 1.303; N -1.892 -0.255 1.222; C -1.300 0.240 2.277; H -3.057 -1.797 0.459; H -2.951 -1.773 2.230; H -1.581 -2.345 1.258; H -1.374 -0.227 3.263; H -1.017 1.288 2.266; H 0.442 -0.068 1.919"}}, "rates": {"method": "Transition-state theory for this one path, with no tunnelling or recrossing. It's capped where the step or its reverse would outrun the collisions of hard spheres 5 Å across. It's the forward rate alone, in the high-pressure limit, so a small molecule at a reactor's pressure can be far slower, and a surface far faster. The rates aren't checked against measurements, and an error of 10 kJ/mol changes one 8-fold at 300 °C. The methods share their entropies, whose error can be tenfold too, and isn't in the spread.", "200 °C": {"log10_of_the_rate_per_s": {"ωB97M-V": -12.0, "PBE0-D3(BJ)": -11.1, "r²SCAN-D4": -9.1, "ωB97M(2)": -12.2, "CCSD(T)": -12.1}, "spread_across_methods_in_powers_of_ten": 3.1, "in_ωB97M-V": {"set_by": "the saddle", "ΔH_kJ_per_mol": 230, "log10_of_the_prefactor_of_exp(−ΔH/RT)_per_s": 13.5}}, "300 °C": {"log10_of_the_rate_per_s": {"ωB97M-V": -7.4, "PBE0-D3(BJ)": -6.7, "r²SCAN-D4": -5.0, "ωB97M(2)": -7.6, "CCSD(T)": -7.5}, "spread_across_methods_in_powers_of_ten": 2.5, "in_ωB97M-V": {"set_by": "the saddle", "ΔH_kJ_per_mol": 231, "log10_of_the_prefactor_of_exp(−ΔH/RT)_per_s": 13.6}}, "400 °C": {"log10_of_the_rate_per_s": {"ωB97M-V": -4.2, "PBE0-D3(BJ)": -3.6, "r²SCAN-D4": -2.2, "ωB97M(2)": -4.3, "CCSD(T)": -4.3}, "spread_across_methods_in_powers_of_ten": 2.2, "in_ωB97M-V": {"set_by": "the saddle", "ΔH_kJ_per_mol": 231, "log10_of_the_prefactor_of_exp(−ΔH/RT)_per_s": 13.7}}}, "species": [{"species": "Sn(NMe2)4", "name": "tetrakis(dimethylamido)tin (TDMASn)", "formula": "C8H24N4Sn", "spin": "singlet", "starts_relaxed": {"by the learned potential": 32, "by DFT, until clearly higher": 2}, "in_PBE0-D3(BJ)": {"bonds_to_the_centre": [{"ligand": "NMe2", "count": 4, "distances_Å": {"Sn–N": 2.022}, "bond_order": 0.78, "relaxed_force_constant_N_per_m": 256, "ligand's_intrinsic_charge_e": -0.37}], "angles_degrees": {"N–Sn–N": [104, 105, 120]}, "centre's_charge_e": {"intrinsic": 1.48, "Bader": 2.17}, "dipole_moment_D": 0.0, "highest_filled_level_eV": -5.77, "orbital_gap_eV": 5.5, "zero_point_energy_kJ_per_mol": 857.6, "entropy_at_298_K_J_per_mol_K": 597, "strongest_harmonic_infrared_bands_[cm⁻¹,km/mol]": [[987, 449], [1232, 249], [2955, 856], [3007, 462], [3108, 113]], "atoms_Å": "Sn 0.000 0.000 0.000; C 2.194 2.009 -0.328; N 0.949 1.750 0.354; C 0.155 2.944 0.525; H 2.751 1.083 -0.484; H 2.825 2.681 0.270; H 2.054 2.486 -1.311; H -0.061 3.456 -0.426; H -0.799 2.711 1.002; H 0.681 3.663 1.167; C -2.097 0.410 -2.096; N -0.892 -0.321 -1.787; C -0.058 -0.526 -2.946; H -2.684 0.592 -1.194; H -1.898 1.386 -2.568; H -2.724 -0.163 -2.792; H 0.867 -1.038 -2.674; H 0.216 0.415 -3.449; H -0.578 -1.148 -3.686; C 2.402 -1.332 1.188; N 1.461 -1.395 0.096; C 1.142 -2.752 -0.280; H 2.588 -0.297 1.481; H 3.364 -1.772 0.890; H 2.060 -1.878 2.082; H 2.037 -3.266 -0.654; H 0.393 -2.770 -1.074; H 0.753 -3.350 0.560; C -2.501 -1.083 1.237; N -1.518 -0.032 1.337; C -1.237 0.332 2.705; H -2.659 -1.370 0.196; H -3.466 -0.744 1.639; H -2.220 -1.990 1.796; H -0.908 -0.522 3.318; H -2.136 0.745 3.183; H -0.458 1.095 2.752"}}, {"species": "SnH(NMe2)3", "name": "tris(dimethylamido)hydridotin", "formula": "C6H19N3Sn", "spin": "singlet", "starts_relaxed": {"by the learned potential": 32, "by DFT, until clearly higher": 2}, "in_PBE0-D3(BJ)": {"bonds_to_the_centre": [{"ligand": "H", "count": 1, "distances_Å": {"Sn–H": 1.714}, "bond_order": 0.87, "relaxed_force_constant_N_per_m": 212, "ligand's_intrinsic_charge_e": -0.16}, {"ligand": "NMe2", "count": 2, "distances_Å": {"Sn–N": 2.024}, "bond_order": 0.79, "relaxed_force_constant_N_per_m": 258, "ligand's_intrinsic_charge_e": -0.38}, {"ligand": "NMe2", "count": 1, "distances_Å": {"Sn–N": 2.014}, "bond_order": 0.81, "relaxed_force_constant_N_per_m": 275, "ligand's_intrinsic_charge_e": -0.36}], "angles_degrees": {"H–Sn–N": [107, 121], "N–Sn–N": [101, 102, 119]}, "centre's_charge_e": {"intrinsic": 1.28, "Bader": 1.99}, "dipole_moment_D": 0.43, "highest_filled_level_eV": -5.73, "orbital_gap_eV": 5.46, "zero_point_energy_kJ_per_mol": 660.1, "entropy_at_298_K_J_per_mol_K": 525, "strongest_harmonic_infrared_bands_[cm⁻¹,km/mol]": [[991, 306], [1238, 202], [1908, 156], [2953, 637], [3005, 340]], "atoms_Å": "Sn 0.000 0.000 0.000; H -0.295 0.642 1.562; C 1.954 -2.039 -1.004; N 1.525 -1.320 0.169; C 1.686 -2.078 1.383; H 1.816 -1.429 -1.899; H 3.023 -2.285 -0.933; H 1.413 -2.988 -1.153; H 2.744 -2.323 1.545; H 1.132 -3.031 1.379; H 1.351 -1.502 2.249; C 2.010 1.629 -1.520; N 0.645 1.167 -1.510; C -0.268 2.086 -2.141; H 2.661 0.913 -1.015; H 2.369 1.737 -2.552; H 2.137 2.608 -1.030; H -1.290 1.705 -2.093; H -0.256 3.088 -1.683; H -0.010 2.214 -3.201; C -1.799 -1.288 -2.022; N -1.771 -0.657 -0.726; C -2.766 -1.179 0.174; H -1.032 -0.862 -2.672; H -1.639 -2.377 -1.977; H -2.771 -1.124 -2.507; H -2.669 -2.263 0.350; H -3.774 -1.008 -0.227; H -2.714 -0.679 1.144"}}, {"species": "MeN=CH2", "name": "N-methylmethanimine", "formula": "C2H5N", "smiles": "C=NC", "spin": "singlet"}], "run_times": ["search over shapes, conformers and spins, with the learned potential OrbMol-v2, 3 runs (8 to 37 atoms): 23 to 525 s each on 4 vCPUs (AMD EPYC).", "PBE0-D3(BJ) relaxations and vibrations, in the DFT code, 2 runs (29 to 37 atoms): 169 to 335 s each on 16 vCPUs (AMD EPYC).", "single points in four functionals, with PBE0's charges and bond orders, in the DFT code, 3 runs (29 to 37 atoms): 111 to 166 s each on 16 vCPUs (AMD EPYC).", "PBE0-D3(BJ) relaxations and vibrations, in the DFT code (8 atoms): 34 s on 4 vCPUs (AMD EPYC).", "single points in four functionals, with PBE0's charges and bond orders, in the DFT code (8 atoms): 23 s on 4 vCPUs (AMD EPYC).", "PBE0 single points without and with spin–orbit coupling, in the DFT code, 2 runs (37 atoms): 17 to 18 s each on 16 vCPUs (AMD EPYC).", "CCSD(T) in a triple-zeta basis, and MP2 in a quadruple-zeta one, in the DFT code, 3 runs (29 to 37 atoms): 39 to 82 s each on one H200.", "PBE0 single points without and with spin–orbit coupling, in the DFT code (29 atoms): 19 s on 8 vCPUs (AMD EPYC).", "PBE0 single points without and with spin–orbit coupling, in the DFT code (8 atoms): 4 s on 4 vCPUs (AMD EPYC).", "CCSD(T) in a triple-zeta basis, and MP2 in a quadruple-zeta one, in the DFT code (8 atoms): 6 s on 8 vCPUs (AMD EPYC).", "search for the saddle point, with the learned potential OrbMol-v2 (37 atoms): 1,865 s on 4 vCPUs (AMD EPYC).", "PBE0-D3(BJ) saddle search and vibrations, in the DFT code (37 atoms): 770 s on 16 vCPUs (AMD EPYC)."]}